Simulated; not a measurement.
{"formula": "LiBa2ReN4", "space_group": "P2_1/m", "property": "point defect", "of": {"defect": "interstitial H"}, "method": {"name": "r²SCAN supercell at one k-point, searched from several starting structures in PBEsol, relaxed in VASP, given its energies by single points in our DFT code, corrected for its size, and set against HSE06's band edges", "program": "VASP 6.6.1 for the supercells' structures, with our DFT code for their energies, our DFT code for the band edges and the permittivity, and pydefect 0.10.1 for the correction", "known_error": "Hydrogen's levels were 0.07 eV from measured ones on average in eight semiconductors; formation energies were 0.5 eV off for Schottky and Frenkel pairs, nearly all in halides, and a like calculation of neutral oxygen vacancies was 0.8 eV off. All those tests but the oxygen vacancies' had VASP's energies for the supercells, and not our DFT code's. The cells weren't relaxed again in our DFT code, which would usually change the energies only slightly."}, "notes": ["Charges from +1 to −1 were calculated, in a supercell of 64 atoms whose images lie 10.1 Å apart. There, at one mean-value k-point, away from Γ, VASP relaxed eleven defect structures with PBEsol, and then, with r²SCAN, the best at each charge that the defect held. A relaxation stops, often at its first step in the second functional, once it is predicted to gain under 4 meV more in the first or 8 meV in the second, and that gain is counted. One that runs out of steps may have up to 50 meV left. The size correction (after Kumagai and Oba) uses a static permittivity of 12.5 to 14.1 by axis.", "Only its likeliest places were calculated, so a lower one may have been missed. Only the nearest neighbours are listed, so longer bonds may be left out. HSE06 often makes so wide a gap too narrow, by a few tenths of an eV or, in the widest, by over 2 eV, so levels may lie further from one edge or both than is given, and one just inside the true gap may be missed. The edges' error also passes into the formation energies of charged states, and of those with a shallow or localised carrier.", "The remaining notes are on the crystal's structure and ground state.", "The gap in r²SCAN is typically 20 to 30% too narrow, by our tests."], "caution": "Some of these results are doubtful; see the notes after them.", "structure": {"cell": {"a": 6.54, "b": 6.002, "c": 7.485, "beta": 109.71}, "sites": [["Li", "2e", 0.15, 0.25, 0.3644], ["Ba", "2e", 0.6912, 0.25, 0.4217], ["Ba", "2e", 0.7647, 0.25, 0.946], ["Re", "2e", 0.2073, 0.25, 0.7861], ["N", "2e", 0.3727, 0.25, 0.0337], ["N", "2e", 0.3793, 0.25, 0.6343], ["N", "4f", 0.032, 0.0077, 0.7347]], "relaxed_in": "r²SCAN", "starting_structure": "a calculated one from the Materials Project"}, "values": {"host_band_gap_eV": 2.82, "stable_charges": [1, -1], "further_charges_may_be_stable": true, "transition_levels": [{"charges": "+1/-1", "above_valence_band_eV": 2.31, "below_conduction_band_eV": 0.52}], "formation_energy_with_fermi_level_at_valence_band_top_eV": {"+1": -1.01, "-1": 3.6}, "formation_energy_with_fermi_level_in_mid_gap_eV": 0.4, "growth_for_these_energies": {"favours_the_defect": "most", "chemical_potentials_from_elements_at_0_K_eV": {"H": -0.71}, "in_equilibrium_with": ["H₂ gas at 1000 K and 1 bar"]}}, "ground_state": {"method": "r²SCAN", "program": "our DFT code", "energy_above_hull_meV_per_atom": 0, "magnetic_order": "none"}, "notes_on_the_results": {"notes": ["Aligned by the mean electrostatic potential, HSE06's valence-band top lies 0.46 eV below r²SCAN's, and its conduction-band bottom 0.23 eV above r²SCAN's, whose gap is 2.13 eV with the supercell's settings. These values leave out spin–orbit coupling, which hardly changes the ground state's gap. Unless it is said below, a deep level stays put while those edges move, so its depth changes by that edge's shift.", "The formation energies and levels are from single points in our DFT code with r²SCAN, at the same k-point, on the structures that VASP relaxed: the perfect cell's and the defect's at charges of +1, 0 and −1, and also as the trapped electron distorts it. The elements' energies are our DFT code's too, as the chemical potentials are. The structures, the spins, the orbitals that decide which states count and the relaxation that follows a capture are VASP's. So are r²SCAN's own gap and band edges above.", "The level (+1/−1) takes more than one electron at once, but there the charge 0 lies 0.07 eV higher with its electron self-trapped (and its self-interaction taken out), so near that a negative U isn't shown.", "At a charge of +1, it has 1 N at 1.05 Å. At a charge of −1, it has 1 Li at 1.76 Å and 3 Ba at 2.42 to 2.52 Å.", "The following capture's numbers are only for information, and aren't settled, since one of its two states is never stable. At a charge of 0 the defect can capture a hole from the valence-band top, which frees 2.37 eV. The atoms then move, by 1.8 amu^½ Å in mass-weighted distance, and give 0.47 eV to phonons, so the emission peaks at 1.90 eV. Of that relaxation, 0.23 eV is the correction for the cell's size, mostly for the ions' polarisation beyond it. The motion and its forces are only those within the cell. By the forces that set off that motion, the phonons' mean energy is 82 meV, and so the Huang–Rhys factor is 5.8. That makes the band 0.46 eV wide at half its height in the cold, and 0.48 eV at 300 K. The two states' parabolas cross 1.9 eV up, which is the classical barrier to capture without light. Any error in HSE06's gap passes into these energies. This capture is at the level (+1/0), 2.37 eV above the valence-band top and 0.45 eV below the conduction-band bottom. That isn't among the levels above, since the state at a charge of 0 misses being stable by 0.07 eV where it comes nearest. In that state the electron traps itself. 45% of its orbital is on one Re, with 15% in all on two N nearby. The Re's 4 bonds to N, of 1.79 to 1.92 Å, lengthen by 0.03 Å.", "With the Fermi level at the valence-band top, the formation energy is 1.36 eV at a charge of 0. By these runs that charge is never stable.", "H₂ is taken as no richer than at 1000 K and 1 bar, and all else is at 0 K. With the Fermi level less than 1.01 eV above the valence-band top its energy is below zero, so it would form until it had pushed the Fermi level back."]}, "run_times": {"this_property": ["Our DFT code, r²SCAN single point (16 atoms, 36 k-points): 10 s on 4 vCPUs (AMD EPYC).", "Our DFT code, HSE06 single point with band energies (16 atoms, 36 k-points, bands at 2 k-points): 1.7 min on 16 vCPUs (AMD EPYC).", "Our DFT code, r²SCAN single point with band energies (16 atoms, 80 k-points, bands at 4 k-points): 13 s on 4 vCPUs (AMD EPYC).", "Our DFT code, r²SCAN DFPT Γ-point phonons, permittivity and Born charges with their ground state (16 atoms, 60 k-points, further k-points of its own for the field's response): 42 s on 16 vCPUs (AMD EPYC).", "pydefect, finite-size charge corrections, 17 runs: 2 to 4 s each on 4 vCPUs (Intel Xeon), summing to 38 s.", "Our DFT code, r²SCAN single point, 5 runs (1 k-point): from 32 s (65 atoms, charged cell) to 1.7 min (65 atoms, spin-polarised) on 4 vCPUs (Intel Xeon), summing to 4.4 min.", "Our DFT code, r²SCAN single point with band energies (16 atoms, 80 k-points, bands at 14 k-points): 26 s on 4 vCPUs (Intel Xeon).", "Its runs, timed or not, include those on the perfect crystal, and any on an element, but not those behind its hull of competing phases."]}}